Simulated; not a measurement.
{"formula": "Gd3NbO7", "space_group": "P-1", "property": "magnetic ground state among collinear orders", "method": {"name": "r²SCAN", "program": "dft", "known_error": "On compounds whose moments are Gd's in our tests, it told rightly whether a magnet has a net moment or is an antiferromagnet in 74 of 88, and gave a net moment to 14 of the 68 antiferromagnets. Its competing phases and elements may have used one too. Put on one zero, their energies agreed within 0.13 meV per atom in nine of ten, but about one magnetic run in fifty ended in another state."}, "notes": ["The moments are spins alone, and a site's is that within a sphere whose radius is about 0.4 of its atom's shortest bond.", "A label such as Gd1 counts that element's sites, in the structure's order.", "In a wide-gap oxide of Ti, V, Nb, Ta, Mo or W, the gap in r²SCAN is typically 0 to 15% below the measured edge of absorption, by our tests."], "caution": "Some of these results are doubtful; see the notes after them.", "values": {"magnetic_order": "ferrimagnetic", "kind_of_order_is_decided_in_this_method": false, "net_moment_μB_per_formula_unit": 0.0, "site_moments_μB": {"Gd1": [6.87, -6.87], "Gd2": 6.84, "Gd3": -6.82}, "list_of_orders": [{"order": "spins opposed in all of the Gd2–Gd3 pairs at 3.58 Å, all of the Gd1–Gd3 pairs at 3.59 Å and all of the Gd2–Gd2 pairs at 3.67 Å", "energy_meV_per_magnetic_atom": -3.7}, {"order": "spins opposed in all of the Gd2–Gd3 pairs at 3.58 Å, all of the Gd1–Gd3 pairs at 3.59 Å and none of the Gd2–Gd2 pairs at 3.67 Å", "energy_meV_per_magnetic_atom": -3.5}, {"order": "spins opposed in none of the Gd2–Gd3 pairs at 3.58 Å and all of the Gd1–Gd3 pairs at 3.59 Å", "energy_meV_per_magnetic_atom": -3.2}, {"order": "the ground state's order (spins opposed in all of the Gd2–Gd3 pairs at 3.58 Å and half of the Gd1–Gd3 pairs at 3.59 Å)", "energy_meV_per_magnetic_atom": -3.0}, {"order": "parallel spins", "energy_meV_per_magnetic_atom": 0}]}, "structure": {"cell": {"a": 6.41, "b": 6.522, "c": 7.625, "alpha": 73.17, "beta": 89.82, "gamma": 82.61}, "sites": [["Gd", "2i", 0.2613, 0.4645, 0.383], ["Gd", "2i", 0.2609, 0.4597, 0.8898], ["Gd", "2i", 0.4537, 0.9931, 0.7502], ["Nb", "1a", 0, 0, 0], ["Nb", "1b", 0, 0, 0.5], ["O", "2i", 0.0767, 0.6727, 0.1015], ["O", "2i", 0.0788, 0.6796, 0.5567], ["O", "2i", 0.0811, 0.9644, 0.7598], ["O", "2i", 0.2879, 0.0689, 0.0158], ["O", "2i", 0.2889, 0.0699, 0.4504], ["O", "2i", 0.4421, 0.3496, 0.6645], ["O", "2i", 0.4575, 0.3623, 0.1587]], "relaxed_in": "r²SCAN", "starting_structure": "a calculated one from the Alexandria database"}, "ground_state": {"method": "r²SCAN", "program": "dft", "energy_above_hull_meV_per_atom": 0}, "notes_on_the_results": {"notes": ["By their coarse meshes of k-points, the list's energies can be several meV off.", "The magnetic order is undecided, since the lowest states are too close to rank with confidence. One of them has a net moment of 7.0 μB per formula unit, and the values are for another. Its opposed Gd moments are equal, as in an antiferromagnet, and it counts as ferrimagnetic only because no symmetry relates their sites. Spins are opposed in all of the Gd2–Gd3 pairs at 3.58 Å and in half of the Gd1–Gd3 pairs at 3.59 Å.", "No state is clearly lower than this one, of those found from 42 collinear starts. The list's distances and energies, per Gd, are from rougher runs with fewer k-points, on the structure relaxed from parallel spins. With the full k-points, and relaxed only where that promised a gain, this state lies 3.0 meV per Gd below parallel spins. Relaxing this order promised next to no gain, so its structure is the one to which the parallel start relaxed. The gap depends on the order: in r²SCAN and on the same k-points, another state, with a net moment of 7.0 μB per formula unit, has a gap that is 0.06 eV narrower. The list leaves out further states, from −3.1 up."]}}